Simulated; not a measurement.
{"formula": "Y4SbAs2P", "space_group": "P2/m", "property": "plasma frequency and Fermi velocity", "method": {"name": "r²SCAN+rVV10", "program": "The DFT code and BoltzTraP2 26.3.1", "known_error": "In our tests on 28 metals, its plasma frequencies missed the measured ones by 13% in the median and were mostly too high, most of all in the magnets Fe and FeSn, at 1.7 and 2.6 times the measured."}, "notes": ["BoltzTraP2 interpolated the bands from 288 irreducible k-points. The sums over the Fermi surface are at 300 K, without spin–orbit coupling. The plasma frequency is Drude's, unscreened. All electrons are taken to have one mean free path λ, which isn't calculated. Correlations that make electrons heavier are left out."], "structure": {"cell": {"a": 7.184, "b": 4.14, "c": 7.202, "beta": 109.41}, "sites": [["Y", "2m", 0.2511, 0, 0.7408], ["Y", "2n", 0.2587, 0.5, 0.2631], ["Sb", "1a", 0, 0, 0], ["As", "1e", 0.5, 0.5, 0], ["As", "1g", 0.5, 0, 0.5], ["P", "1f", 0, 0.5, 0.5]], "relaxed_in": "r²SCAN+rVV10", "starting_structure": "a calculated one from the Alexandria database"}, "values": {"plasma_frequency_eV": 1.6, "rms_fermi_velocity_1e5_m_per_s": 5.47, "resistivity_times_mean_free_path_1e-16_ohm_m2": 109, "lowest_plasma_frequency_eV": 1.4, "highest_plasma_frequency_eV": 1.85, "resistivity_times_mean_free_path_along_best_axis_1e-16_ohm_m2": 85.8, "resistivity_times_mean_free_path_along_worst_axis_1e-16_ohm_m2": 136}, "ground_state": {"method": "r²SCAN+rVV10", "program": "dft", "energy_above_hull_meV_per_atom": 42, "magnetic_order": "none"}, "notes_on_the_results": {"notes": ["The plasma frequency is 1.85 eV at 2° from [10−1], 1.51 along b and 1.40 at 2° from [101], with a root mean square of 1.60. On their own k-mesh, these sums have 0.083 states per eV and atom at the Fermi level.", "The resistivity times λ is 85.8 × 10⁻¹⁶ Ω m² at 3° from [10−1], 117 along b and 136 at 3° from [101], with a harmonic mean of 109."]}, "run_times": {"this_property": ["r²SCAN+rVV10 single point with band energies, 3 runs (8 atoms, 240 k-points): from 10 s (bands at 113 k-points) to 13 s (bands at 288 k-points) on 16 vCPUs (AMD EPYC), summing to 35 s.", "BoltzTraP2, band interpolation and Boltzmann transport, 2 runs (8 atoms, 5 bands): 3 s (113 irreducible k-points) and 4 s (288 irreducible k-points) on 4 vCPUs (Intel Xeon).", "Together these used 9.8 vCPU-minutes."]}}